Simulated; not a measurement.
{"fragment": "TaCl2", "formula": "TaCl2", "face": "ε-TaN(10-11)", "about": "Part of a network of reactions for the thermal atomic layer deposition of TaN on itself. The slab was cut from the crystal at rev-vdW-DF2's lattice (a = 5.210, c = 2.913 Å), and is 9.2 Å thick, with its lowest 58% of atoms held and N outermost. In rev-vdW-DF2 it had the lowest surface energy of 12 endings with the film's own formula, of 4 low-index faces that aren't polar, each in its smallest cell. In rev-vdW-DF2's tests of this slab with Cl, CO and an adatom, a finer k-mesh than the energies' moved an energy of adsorption by up to 0.02 eV (0.7%), a wider cell (where the site was the same) by 0.006 eV (0.3%), and more held layers by 0.03 eV (1.1%), where the percentages are of those energies' mean size. Vibrations are taken on a rigid slab, so by the reduced mass the stretch of a bond to one of its N, other than H's, can be a quarter or more too low. The film is taken to be this form of the crystal, though it may grow in another, or be amorphous.", "method": "Plane-wave PAW DFT. rev-vdW-DF2 made the structures and vibrations, from starts that learned potentials proposed, and r²SCAN+rVV10, optB88-vdW and RPBE are single points on those structures. optB88-vdW is close kin to rev-vdW-DF2, so their agreement shows little, and RPBE has no dispersion, so it binds large fragments too weakly. A star marks what is adsorbed. Each fragment is alone in its cell on a clean face, where a film that grows is crowded and rough. Energies are electronic, with no zero-point energy unless they say so. The slab is Ta48N48, with its lowest 56 atoms held, in a cell of 1.12 nm² by 25 Å, with a dipole correction. Its k-mesh is 2×2 shifted for structures and 3×3 shifted for energies, which are extrapolated from a Gaussian smearing of 0.2 eV. Each energy had a search for lower electronic states. rev-vdW-DF2's also tested for a magnet, and the other methods have spin only where it found one. Free molecules and solids were relaxed in rev-vdW-DF2 too, in cells and meshes of their own, and each method has one cutoff for them and the slab. Atoms count as bonded within 1.22 times the sum of their covalent radii plus 0.1 Å, and hollows of different stacking aren't told apart. Wavenumbers are with the slab held still, so by the reduced mass the stretch of a bond to one of its atoms is too low, by up to about half where that atom is much the lighter.", "search": "The learned potential PET-MAD relaxed 112 starts, which were made by docking it at random sites. It then tried 64 changes to the lowest. Another learned potential relaxed 144 more starts. DFT relaxed 5 of the proposed structures.", "known_errors": ["Against 9 binding energies of H, O and small molecules on Ru, Rh and Ir, derived from measurements, the mean absolute error was 0.33 eV (29% of the mean size) in rev-vdW-DF2, 0.49 (43%) in r²SCAN+rVV10, 0.33 (29%) in optB88-vdW and 0.29 (25%) in RPBE. In rev-vdW-DF2, all of them were too strong. RPBE's error is mostly that of NH₃ and two alkanes, which it binds too weakly or not at all. In rev-vdW-DF2, 7 differences between them of over 0.2 eV (0.61 on average) were 25% off, and 100% had the right sign. So rev-vdW-DF2 missed our pass mark (0.2 eV and 25%, with differences under 50% off and 85% right in sign). Trends between faces are barely tested. No measured case had a halogen, a precursor or a large ligand, or was on Mo or a compound.", "In all 26 whole reactions that were checked against tabulated enthalpies (of metal halides, carbonyls and RuO₄), all four methods put the way from the gaseous precursor to the film too far uphill, by a mean 1.6 to 1.9 eV a molecule (47% to 57% of the mean size). Their spread doesn't show this error, and how it's shared among the steps is unknown.", "A random 75 early fragments were searched again, about three times as hard and from another seed. In rev-vdW-DF2 that found a state over 0.1 eV lower (3% of a mean formation energy) in 6 of them, by at most 0.8 eV. The larger ones among them had had about 50 to 65 starts on PET-MAD, where later ones have 112."], "first_starts_that_became_something_else_on_PET-MAD": {"TaCl* + Cl*": 10}, "formation_energy_eV": {"reaction": "Ta(solid) + 2 HCl(g) → TaCl2* + H2(g)", "rev-vdW-DF2": -3.61, "r²SCAN+rVV10": -3.86, "optB88-vdW": -3.78, "RPBE": -2.87, "range": "0.99 eV, 28% of their mean size (0.25 eV without RPBE)", "signs": "agree"}, "in_rev-vdW-DF2": {"bonded": "Ta to 2 N and 4 Ta; Cl to 1 Ta", "bonds_to_the_slab_Å": {"Ta1–N(s)": [1.95, 2.12], "Ta1–Ta(s)": [2.76, 3.13, 3.14, 3.46], "Cl3–Ta(s)": [2.5]}, "own_bonds_Å": {"Ta1–Cl2": 2.33, "Ta1–Cl3": 2.48}, "bader_charge_e": 0.38, "bader_charges_e": {"Ta1": 1.61, "Cl2": -0.6, "Cl3": -0.62}, "work_function_eV": {"clean": 4.28, "with_it": 4.81}, "d_band_centre_of_the_bonded_atoms_when_clean_eV": 0.95, "largest_move_of_a_slab_atom_Å": 0.14, "wavenumbers_cm-1": "39 61 72 101 145 178 224 289 355", "poses_and_their_eV_above_it_on_the_structures_mesh": [["Ta to 2 N and 4 Ta; Cl to 1 Ta", 0.0], ["Ta to 2 N and 4 Ta; Cl to 1 Ta", 0.08], ["Ta to 1 N and 4 Ta; Cl to 1 Ta (×2)", 0.22], ["Ta to 2 N and 4 Ta; Cl to 2 Ta", 0.28]], "structure_Å": "Ta1 0.00 0.00 1.06; Cl2 -0.95 0.02 3.18; Cl3 2.21 0.68 1.93; Ta(s) -1.44 0.21 -1.29; Ta(s) 0.56 -2.43 -0.85; Ta(s) 0.52 2.81 -0.88; N(s) 0.63 0.77 -0.81; Ta(s) 2.73 0.15 -0.46; N(s) -0.99 -1.40 0.13"}, "run_times": ["a search for a fragment's poses with the learned potential PET-MAD (99 atoms): 468 s on 16 vCPUs (AMD EPYC).", "relaxations with a learned potential, and not DFT (99 atoms): 19 s on one shared H100.", "rev-vdW-DF2 relaxation of a slab, 6 runs (96 to 99 atoms): 72 to 754 s each on 16 vCPUs (AMD EPYC, Intel Xeon).", "rev-vdW-DF2 single point on a slab, with a search for lower electronic states, 3 runs (96 to 99 atoms): 51 to 1,028 s each on 16 vCPUs (AMD EPYC, Intel Xeon).", "r²SCAN+rVV10 single point on a slab, with a search for lower electronic states, 2 runs (96 to 99 atoms): 514 to 517 s each on 16 vCPUs (Intel Xeon).", "optB88-vdW single point on a slab, with a search for lower electronic states, 2 runs (96 to 99 atoms): 78 to 99 s each on 16 vCPUs (AMD EPYC).", "RPBE single point on a slab, with a search for lower electronic states, 2 runs (96 to 99 atoms): 74 to 153 s each on 16 vCPUs (AMD EPYC, Intel Xeon).", "rev-vdW-DF2 force constants of an adsorbate by finite differences in the DFT code (99 atoms): 1,521 s on 16 vCPUs (Intel Xeon)."]}